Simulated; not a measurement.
{"formula": "BiSbO4", "space_group": "C2/c", "property": "point defect", "of": {"defect": "Pb on Bi's site"}, "method": {"name": "DD-RSH-CAM supercell at one k-point, with the atoms held where r²SCAN left them after a search in PBEsol, and corrected for its size", "program": "VASP 6.6.1, with our DFT code for the band gap and the permittivities, and pydefect 0.10.1 for the correction", "known_error": "Four deep acceptors' levels were 0.4 to 1.2 eV deeper than measured."}, "notes": ["Charges from +1 to −1 were calculated, in a supercell of 60 atoms whose images lie 9.5 Å apart. There, at one mean-value k-point, away from Γ, VASP relaxed nine defect structures with PBEsol, and then, with r²SCAN, the best at each charge that the defect held. A relaxation stops, often at its first step in the second functional, once it is predicted to gain under 4 meV more in the first or 8 meV in the second, and that gain is counted. One that runs out of steps may have up to 50 meV left. The size correction (after Kumagai and Oba) uses a static permittivity of 15 to 25 by axis.", "VASP then ran DD-RSH-CAM on four of the defect's structures and on the perfect cell, with the atoms held. Those are the states that were stable in r²SCAN or might become so, and the hybrid hasn't tested any other charge. The valence-band top is the perfect cell's highest level, moved by r²SCAN's step from its k-point to the true top, and the gap of 5.1 eV is DD-RSH-CAM's by our DFT code. These values leave out spin–orbit coupling, which narrows the ground state's gap by 0.19 eV. DD-RSH-CAM's share of exact exchange falls from 100% at short range to 20% at long range, which is the inverse of the crystal's electronic permittivity, and is half way between at 0.3 Å.", "Spin–orbit coupling is left out, and could move a level in the 6p shell of Pb by half an eV or more, though hardly one in its 6s shell.", "Only the nearest neighbours are listed, so longer bonds may be left out.", "In our tests on nine oxides of Zn, Cd or main-group metals, DD-RSH-CAM's gap was always wider than the measured one, by 0.7 eV on average. So this gap may be too wide, and levels may lie nearer one edge or both than is given.", "The remaining notes are on the crystal's structure and ground state.", "With spin–orbit coupling a gap in r²SCAN is usually too narrow, so it needn't be nearer the real one than the gap without."], "caution": "Some of these results are doubtful; see the notes after them.", "values": {"host_band_gap_eV": 5.06, "stable_charges": [1, 0, -1], "transition_levels": [{"charges": "+1/0", "above_valence_band_eV": 1.07, "below_conduction_band_eV": 3.99}, {"charges": "0/-1", "above_valence_band_eV": 1.66, "below_conduction_band_eV": 3.4}]}, "structure": {"cell": {"a": 12.056, "b": 4.917, "c": 5.507, "beta": 104.96}, "sites": [["Bi", "4e", 0, 0.2379, 0.25], ["Sb", "4c", 0.25, 0.25, 0], ["O", "8f", 0.0963, 0.0921, 0.9614], ["O", "8f", 0.1879, 0.4599, 0.6828]], "relaxed_in": "r²SCAN", "starting_structure": "a measured one from the Crystallography Open Database"}, "ground_state": {"method": "r²SCAN", "program": "our DFT code", "energy_above_hull_meV_per_atom": 0, "magnetic_order": "none"}, "notes_on_the_results": {"notes": ["As the Fermi level rises through the gap, the defect's charge goes from +1 to 0, then −1. (+1/0) lies 1.07 eV above the valence-band top and 3.99 eV below the conduction-band bottom. (0/−1) lies 1.66 eV above the valence-band top and 3.40 eV below the conduction-band bottom.", "Counting from the valence-band top, the study from r²SCAN's energies, in HSE06's gap of 4.3 eV, has (+1/0) at 0.94 eV; (0/−1) at 1.36 eV. That puts (+1/0) 3.36 eV and (0/−1) 2.93 eV below HSE06's conduction-band bottom.", "At a charge of −1, it has 4 O at 2.30 to 2.40 Å, where Bi had 4 O at 2.15 to 2.31 Å. At a charge of 0, with one unpaired electron and 34% of the atoms' spin on one Pb, it has 4 O at 2.20 to 2.32 Å, where Bi had 4 O at 2.15 to 2.31 Å. At a charge of +1, it has 5 O at 2.15 to 2.61 Å, where Bi had 4 O at 2.15 to 2.31 Å.", "At a charge of +1, DD-RSH-CAM leaves a force of 1.2 eV/Å, net of any in the perfect cell, on an atom, so that state might gain up to some tenths of an eV by relaxing.", "The remaining notes are on the crystal's structure and ground state.", "Without spin–orbit coupling, a wide gap in r²SCAN of an oxide of Bi is typically within about 10% of the measured edge of absorption."]}, "run_times": {"this_property": ["Our DFT code, r²SCAN DFPT permittivity and Born charges with their ground state (12 atoms, 60 k-points, further k-points of its own for the field's response): 13 s on 16 vCPUs (AMD EPYC).", "Our DFT code, RPA@r²SCAN dielectric matrix at one q-point with its ground state (12 atoms, 6 k-points, 658 empty bands, 150 eV screening cutoff): 13 s on 16 vCPUs (AMD EPYC).", "Our DFT code, DD-RSH-CAM single point (12 atoms, 48 k-points): 46 s on 16 vCPUs (AMD EPYC).", "Our DFT code, DD-RSH-CAM's screened stand-in single point with band energies (12 atoms, 48 k-points, bands at 1 k-point): 59 s on 16 vCPUs (AMD EPYC).", "Our DFT code, r²SCAN single point (12 atoms, 60 k-points): 7 s on 4 vCPUs (AMD EPYC).", "Our DFT code, HSE06 single point with band energies (12 atoms, 48 k-points, bands at 1 k-point): 37 s on 16 vCPUs (AMD EPYC).", "Our DFT code, r²SCAN single point with band energies (12 atoms, 120 k-points, bands at 4 k-points): 11 s on 4 vCPUs (AMD EPYC).", "Our DFT code, r²SCAN DFPT Γ-point phonons, permittivity and Born charges with their ground state (12 atoms, 60 k-points, further k-points of its own for the field's response): 15 s on 16 vCPUs (AMD EPYC).", "pydefect, finite-size charge corrections, 17 runs: 2 to 3 s each on 4 vCPUs (AMD EPYC), summing to 40 s.", "Its runs, timed or not, include those on the perfect crystal, and the semilocal search for the defect's structures."]}}